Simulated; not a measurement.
{"series": "On CoCl₂(10-14), one Co atom takes one NMe₂ after another", "what_changes": "their number", "about": "These values are gathered from the members' own records, and the series may have further members that aren't given here. A pair of members is compared in the methods that have both. The methods disagree on it if two put it in opposite orders, each by more than any stated margin, and it's otherwise too close to tell if one is within that margin. Signs are counted likewise. A percentage is null where the mean size is within the margin. Agreement between methods doesn't show that they're right.", "quantities": [{"quantity": "the energy to take up the last ligand from its acid, in eV", "methods_and_checks": ["A model of a step in thermal atomic layer etching. Materials and reagents are varied systematically, so this pair needn't be a known or workable etch. Each value is the energy of its equation's right side less the left, so a large positive one is a very unfavourable step. What isn't in square brackets is a gas. Each gas is the one written molecule, though some would condense or form dimers, as those of Al and Ga do strongly. Plane-wave PAW DFT, with no zero-point terms. Learned potentials proposed the structures, r²SCAN+rVV10 converged them, and any other method is a single point on those. RPBE has no dispersion term, so can put a state that dispersion binds, as it does a large adsorbed molecule, far too high. This sort missed our check against the temperatures at which chlorosilanes and TiCl₄ begin to etch fluoride powders, which tests only an order. Over 17 cases, the energy of an atom's whole removal from one flat face in r²SCAN+rVV10 put 28 of 38 like pairs (74%) in the measured order, where the mark was 75% and chance gives 50%. Those cases rest on seven slabs, and no other ligand or sort of surface was tested. With two or more ligands on the atom, one search alone can miss a far lower form. "], "members": [{"member": "1", "note": "[surface] + HNMe₂ → [Co with 1 NMe₂] + HCl. NMe₂ is dimethylamide. HSE06-D3(BJ) and rev-vdW-DF2 are less sure here.", "r²SCAN+rVV10": 0.62, "HSE06-D3(BJ)": 0.75, "rev-vdW-DF2": 0.52, "RPBE": 0.92}, {"member": "2", "note": "[Co with 1 NMe₂] + HNMe₂ → [Co with 2 NMe₂] + HCl. NMe₂ is dimethylamide. HSE06-D3(BJ), RPBE and rev-vdW-DF2 are less sure here.", "r²SCAN+rVV10": 0.84, "HSE06-D3(BJ)": 0.97, "rev-vdW-DF2": 0.65, "RPBE": 1.2}], "agreement": {"margin": 0.03, "all methods but RPBE": {"on_each_member's_sign": {"agree": 2, "disagree": 0}, "on_each_pair's_order": {"agree": 1, "disagree": 0}}, "all methods": {"on_each_member's_sign": {"agree": 2, "disagree": 0}, "on_each_pair's_order": {"agree": 1, "disagree": 0}}, "HSE06-D3(BJ) against r²SCAN+rVV10": {"on_each_member's_sign": {"agree": 2, "disagree": 0}, "on_each_pair's_order": {"agree": 1, "disagree": 0}, "mean_difference": 0.13, "mean_absolute_difference_as_percent_of_the_mean_size": 17.8, "mean_absolute_difference_in_changes_between_members_as_percent_of_their_mean_size": 0.0}, "rev-vdW-DF2 against r²SCAN+rVV10": {"on_each_member's_sign": {"agree": 2, "disagree": 0}, "on_each_pair's_order": {"agree": 1, "disagree": 0}, "mean_difference": -0.145, "mean_absolute_difference_as_percent_of_the_mean_size": 19.9, "mean_absolute_difference_in_changes_between_members_as_percent_of_their_mean_size": 40.9}, "RPBE against r²SCAN+rVV10": {"on_each_member's_sign": {"agree": 2, "disagree": 0}, "on_each_pair's_order": {"agree": 1, "disagree": 0}, "mean_difference": 0.33, "mean_absolute_difference_as_percent_of_the_mean_size": 45.2, "mean_absolute_difference_in_changes_between_members_as_percent_of_their_mean_size": 27.3}}}, {"quantity": "the energy for the atom to leave with its ligands, in eV", "methods_and_checks": ["A model of a step in thermal atomic layer etching. Materials and reagents are varied systematically, so this pair needn't be a known or workable etch. Each value is the energy of its equation's right side less the left, so a large positive one is a very unfavourable step. What isn't in square brackets is a gas. Each gas is the one written molecule, though some would condense or form dimers, as those of Al and Ga do strongly. Plane-wave PAW DFT, with no zero-point terms. Learned potentials proposed the structures, r²SCAN+rVV10 converged them, and any other method is a single point on those. RPBE has no dispersion term, so can put a state that dispersion binds, as it does a large adsorbed molecule, far too high. This sort missed our check against the temperatures at which chlorosilanes and TiCl₄ begin to etch fluoride powders, which tests only an order. Over 17 cases, the energy of an atom's whole removal from one flat face in r²SCAN+rVV10 put 28 of 38 like pairs (74%) in the measured order, where the mark was 75% and chance gives 50%. Those cases rest on seven slabs, and no other ligand or sort of surface was tested. With two or more ligands on the atom, one search alone can miss a far lower form. "], "members": [{"member": "1", "note": "[Co with 1 NMe₂] → [vacancy] + CoCl(NMe₂). HSE06-D3(BJ) and rev-vdW-DF2 are less sure here.", "r²SCAN+rVV10": 3.07, "HSE06-D3(BJ)": 3.28, "rev-vdW-DF2": 2.31, "RPBE": 0.77}, {"member": "2", "note": "[Co with 2 NMe₂] → [vacancy] + Co(NMe₂)₂. HSE06-D3(BJ), RPBE and rev-vdW-DF2 are less sure here.", "r²SCAN+rVV10": 3.42, "HSE06-D3(BJ)": 3.67, "rev-vdW-DF2": 2.61, "RPBE": 0.69}], "agreement": {"margin": 0.03, "all methods but RPBE": {"on_each_member's_sign": {"agree": 2, "disagree": 0}, "on_each_pair's_order": {"agree": 1, "disagree": 0}}, "all methods": {"on_each_member's_sign": {"agree": 2, "disagree": 0}, "on_each_pair's_order": {"agree": 0, "disagree": 1}}, "HSE06-D3(BJ) against r²SCAN+rVV10": {"on_each_member's_sign": {"agree": 2, "disagree": 0}, "on_each_pair's_order": {"agree": 1, "disagree": 0}, "mean_difference": 0.23, "mean_absolute_difference_as_percent_of_the_mean_size": 7.1, "mean_absolute_difference_in_changes_between_members_as_percent_of_their_mean_size": 11.4}, "rev-vdW-DF2 against r²SCAN+rVV10": {"on_each_member's_sign": {"agree": 2, "disagree": 0}, "on_each_pair's_order": {"agree": 1, "disagree": 0}, "mean_difference": -0.785, "mean_absolute_difference_as_percent_of_the_mean_size": 24.2, "mean_absolute_difference_in_changes_between_members_as_percent_of_their_mean_size": 14.3}, "RPBE against r²SCAN+rVV10": {"on_each_member's_sign": {"agree": 2, "disagree": 0}, "on_each_pair's_order": {"agree": 0, "disagree": 1}, "mean_difference": -2.51, "mean_absolute_difference_as_percent_of_the_mean_size": 77.5, "mean_absolute_difference_in_changes_between_members_as_percent_of_their_mean_size": 122.9}}}, {"quantity": "the energy of the whole removal from this site, in eV", "methods_and_checks": ["A model of a step in thermal atomic layer etching. Materials and reagents are varied systematically, so this pair needn't be a known or workable etch. Each value is the energy of its equation's right side less the left, so a large positive one is a very unfavourable step. What isn't in square brackets is a gas. Each gas is the one written molecule, though some would condense or form dimers, as those of Al and Ga do strongly. Plane-wave PAW DFT, with no zero-point terms. Learned potentials proposed the structures, r²SCAN+rVV10 converged them, and any other method is a single point on those. RPBE has no dispersion term, so can put a state that dispersion binds, as it does a large adsorbed molecule, far too high. This sort missed our check against the temperatures at which chlorosilanes and TiCl₄ begin to etch fluoride powders, which tests only an order. Over 17 cases, the energy of an atom's whole removal from one flat face in r²SCAN+rVV10 put 28 of 38 like pairs (74%) in the measured order, where the mark was 75% and chance gives 50%. Those cases rest on seven slabs, and no other ligand or sort of surface was tested. With two or more ligands on the atom, one search alone can miss a far lower form. "], "members": [{"member": "1", "note": "[surface] + HNMe₂ → [vacancy] + CoCl(NMe₂) + HCl. HSE06-D3(BJ) and rev-vdW-DF2 are less sure here.", "r²SCAN+rVV10": 3.69, "HSE06-D3(BJ)": 4.03, "rev-vdW-DF2": 2.83, "RPBE": 1.68, "ωB97M-V": 4.19}, {"member": "2", "note": "[surface] + 2 HNMe₂ → [vacancy] + Co(NMe₂)₂ + 2 HCl. HSE06-D3(BJ), RPBE and rev-vdW-DF2 are less sure here.", "r²SCAN+rVV10": 4.88, "HSE06-D3(BJ)": 5.39, "rev-vdW-DF2": 3.78, "RPBE": 2.8, "ωB97M-V": 5.53}], "agreement": {"margin": 0.03, "all methods but RPBE": {"on_each_member's_sign": {"agree": 2, "disagree": 0}, "on_each_pair's_order": {"agree": 1, "disagree": 0}}, "all methods": {"on_each_member's_sign": {"agree": 2, "disagree": 0}, "on_each_pair's_order": {"agree": 1, "disagree": 0}}, "HSE06-D3(BJ) against r²SCAN+rVV10": {"on_each_member's_sign": {"agree": 2, "disagree": 0}, "on_each_pair's_order": {"agree": 1, "disagree": 0}, "mean_difference": 0.425, "mean_absolute_difference_as_percent_of_the_mean_size": 9.9, "mean_absolute_difference_in_changes_between_members_as_percent_of_their_mean_size": 14.3}, "rev-vdW-DF2 against r²SCAN+rVV10": {"on_each_member's_sign": {"agree": 2, "disagree": 0}, "on_each_pair's_order": {"agree": 1, "disagree": 0}, "mean_difference": -0.98, "mean_absolute_difference_as_percent_of_the_mean_size": 22.9, "mean_absolute_difference_in_changes_between_members_as_percent_of_their_mean_size": 20.2}, "ωB97M-V against r²SCAN+rVV10": {"on_each_member's_sign": {"agree": 2, "disagree": 0}, "on_each_pair's_order": {"agree": 1, "disagree": 0}, "mean_difference": 0.575, "mean_absolute_difference_as_percent_of_the_mean_size": 13.4, "mean_absolute_difference_in_changes_between_members_as_percent_of_their_mean_size": 12.6}, "RPBE against r²SCAN+rVV10": {"on_each_member's_sign": {"agree": 2, "disagree": 0}, "on_each_pair's_order": {"agree": 1, "disagree": 0}, "mean_difference": -2.04, "mean_absolute_difference_as_percent_of_the_mean_size": 47.7, "mean_absolute_difference_in_changes_between_members_as_percent_of_their_mean_size": 5.9}}}, {"quantity": "the energy of the whole removal from the bulk crystal, in eV", "methods_and_checks": ["A model of a step in thermal atomic layer etching. Materials and reagents are varied systematically, so this pair needn't be a known or workable etch. Each value is the energy of its equation's right side less the left, so a large positive one is a very unfavourable step. What isn't in square brackets is a gas. Each gas is the one written molecule, though some would condense or form dimers, as those of Al and Ga do strongly. Plane-wave PAW DFT, with no zero-point terms. Learned potentials proposed the structures, r²SCAN+rVV10 converged them, and any other method is a single point on those. RPBE has no dispersion term, so can put a state that dispersion binds, as it does a large adsorbed molecule, far too high. This sort missed our check against the temperatures at which chlorosilanes and TiCl₄ begin to etch fluoride powders, which tests only an order. Over 17 cases, the energy of an atom's whole removal from one flat face in r²SCAN+rVV10 put 28 of 38 like pairs (74%) in the measured order, where the mark was 75% and chance gives 50%. Those cases rest on seven slabs, and no other ligand or sort of surface was tested. With two or more ligands on the atom, one search alone can miss a far lower form. "], "members": [{"member": "1", "note": "[Co's share of the crystal] + HNMe₂ → CoCl(NMe₂) + HCl.", "r²SCAN+rVV10": 3.14, "HSE06-D3(BJ)": 3.36, "rev-vdW-DF2": 2.6, "RPBE": 1.58, "ωB97M-V": 3.46}, {"member": "2", "note": "[Co's share of the crystal] + 2 HNMe₂ → Co(NMe₂)₂ + 2 HCl.", "r²SCAN+rVV10": 4.33, "HSE06-D3(BJ)": 4.72, "rev-vdW-DF2": 3.54, "RPBE": 2.69, "ωB97M-V": 4.8}], "agreement": {"margin": 0.03, "all methods but RPBE": {"on_each_member's_sign": {"agree": 2, "disagree": 0}, "on_each_pair's_order": {"agree": 1, "disagree": 0}}, "all methods": {"on_each_member's_sign": {"agree": 2, "disagree": 0}, "on_each_pair's_order": {"agree": 1, "disagree": 0}}, "HSE06-D3(BJ) against r²SCAN+rVV10": {"on_each_member's_sign": {"agree": 2, "disagree": 0}, "on_each_pair's_order": {"agree": 1, "disagree": 0}, "mean_difference": 0.305, "mean_absolute_difference_as_percent_of_the_mean_size": 8.2, "mean_absolute_difference_in_changes_between_members_as_percent_of_their_mean_size": 14.3}, "rev-vdW-DF2 against r²SCAN+rVV10": {"on_each_member's_sign": {"agree": 2, "disagree": 0}, "on_each_pair's_order": {"agree": 1, "disagree": 0}, "mean_difference": -0.665, "mean_absolute_difference_as_percent_of_the_mean_size": 17.8, "mean_absolute_difference_in_changes_between_members_as_percent_of_their_mean_size": 21.0}, "ωB97M-V against r²SCAN+rVV10": {"on_each_member's_sign": {"agree": 2, "disagree": 0}, "on_each_pair's_order": {"agree": 1, "disagree": 0}, "mean_difference": 0.395, "mean_absolute_difference_as_percent_of_the_mean_size": 10.6, "mean_absolute_difference_in_changes_between_members_as_percent_of_their_mean_size": 12.6}, "RPBE against r²SCAN+rVV10": {"on_each_member's_sign": {"agree": 2, "disagree": 0}, "on_each_pair's_order": {"agree": 1, "disagree": 0}, "mean_difference": -1.6, "mean_absolute_difference_as_percent_of_the_mean_size": 42.8, "mean_absolute_difference_in_changes_between_members_as_percent_of_their_mean_size": 6.7}}}]}